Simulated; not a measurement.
{"step": "CoCp(CO)2* → Co(CO)2* + (Cp)*", "abbreviations": {"Cp": "cyclopentadienyl, C5H5"}, "face": "Co(0001)", "about": "Part of a network of reactions for the thermal atomic layer deposition of Co on itself. The slab was cut from the crystal at rev-vdW-DF2's lattice (a = 2.478, c = 4.003 Å), and is 6.0 Å thick, with its lowest 50% of atoms held. It's a magnet in rev-vdW-DF2, with up to 1.7 μB on an atom, and the learned potentials that proposed its structures take no spin. In rev-vdW-DF2's tests of this slab with Cl, CO and an adatom, a finer k-mesh than the energies' moved an energy of adsorption by up to 0.02 eV (1.2%), a wider cell (where the site was the same) by 0.01 eV (0.7%), and more held layers by 0.02 eV (0.9%), where the percentages are of those energies' mean size. r²SCAN+rVV10 makes the clean slab a stronger magnet than rev-vdW-DF2 does (1.80 μB an atom against 1.67), and can stand apart on it: counted from CH₄ and H₂, it puts a C atom 0.67 eV higher, against at most 0.13 on the pure metals without spin.", "method": "Plane-wave PAW DFT in our DFT code. rev-vdW-DF2 made the structures and vibrations, from starts that learned potentials proposed, and r²SCAN+rVV10, optB88-vdW and RPBE are single points on those structures. optB88-vdW is close kin to rev-vdW-DF2, so their agreement shows little, and RPBE has no dispersion, so it binds large fragments too weakly. A star marks what is adsorbed. Each fragment is alone in its cell on a clean face, where a film that grows is crowded and rough. Energies are electronic, with no zero-point energy unless they say so. The slab is Co100, with its lowest 50 atoms held, in a cell of 1.33 nm² by 22.5 Å, with a dipole correction. Its k-mesh is 2×2 shifted for structures and 2×2 shifted for energies, which are extrapolated from a Gaussian smearing of 0.2 eV. Each energy had a search for lower electronic states. rev-vdW-DF2's also tested for a magnet, and the other methods have spin only where it found one. Wavenumbers are with the slab held still, so by the reduced mass the stretch of a bond to one of its atoms is too low, by up to about half where that atom is much the lighter. Reactants and products are each at their lowest found, and apart, from runs that aren't among those timed here. For a metal complex that any cycle doses, a whole silane, H2, O2, O3 and N2O, that is only among the forms in which it lands from the gas. Free molecules and solids were relaxed in rev-vdW-DF2 too, in cells and meshes of their own, and each method has one cutoff for them and the slab. Atoms count as bonded within 1.22 times the sum of their covalent radii plus 0.1 Å, and hollows of different stacking aren't told apart.", "search": "The learned potential PET-MAD began 64 scans, and refined the lowest. Another learned potential climbed from 32 copies of the lowest tops. DFT tried 2 of the lowest paths, and a lower one may exist. Moves between sites and conformers are taken to be faster than the step. One calculator jumped between all these structures, which is the likely cause of any warning on its trajectory's energy.", "known_errors": ["Against 15 barriers of small molecules on Ru, Rh, Ir and NiAl, derived from measurements (three are those of functionals that match molecular beams, one of them RPBE), the mean absolute error was 0.41 eV (46% of the mean size) in rev-vdW-DF2, 0.50 (55%) in r²SCAN+rVV10, 0.35 (39%) in optB88-vdW and 0.16 (18%) in RPBE. On average rev-vdW-DF2 put the 7 from the gas 0.56 eV (77%) too low, the 5 splittings on the surface 0.29 eV (31%) too low and the 3 recombinations 0.28 eV (22%) too high. In rev-vdW-DF2, 29 differences between them of over 0.2 eV (0.87 on average) were 58% off, and 86% had the right sign. So rev-vdW-DF2 missed our pass mark (0.2 eV and 25%, with differences under 50% off and 85% right in sign). RPBE met it. Trends between faces are barely tested. No measured case had a halogen, a precursor or a large ligand, or was on Mo or a silicide.", "In all 26 whole reactions that were checked against tabulated enthalpies (of metal halides, carbonyls and RuO₄), all four methods put the way from the gaseous precursor to the film too far uphill, by a mean 1.6 to 1.9 eV a molecule (47% to 57% of the mean size). Their spread doesn't show this error, and how it's shared among the steps is unknown.", "A random 162 steps were searched again on PET-MAD alone, about three times as hard and from another seed. In rev-vdW-DF2 its top was over 0.1 eV lower (about 14% of a typical barrier) in 24, and that much higher in 11. Only 10 of the lower ones were converged saddles that lead to the products, and those were at most 0.5 eV lower.", "As a test of the program alone, VASP made r²SCAN+rVV10 single points on the same structures for 1099 steps of smaller fragments without spin. Its barriers differed from our DFT code's by a mean 0.004 eV (0.6% of their mean size), and by at most 0.03."], "outcome": "On the lowest proposed path DFT couldn't converge this step's saddle, so the barrier is only an estimate, which may be too high or too low. The top is no stationary point: DFT relaxed it with its reacting coordinates held where PET-MAD's path was highest, and with springs on any other bond within the adsorbate that was about to part. Its distances from the slab were held too, as a first relaxation slid away from that point or was otherwise unsound. ", "reaction_energy_eV": {"rev-vdW-DF2": -0.07, "r²SCAN+rVV10": 0.06, "optB88-vdW": -0.01, "RPBE": 0.21, "range": "0.28 eV, of values near zero (0.13 eV without RPBE)", "signs": "differ"}, "in_rev-vdW-DF2": {"apart": {"CoCp(CO)2*": "Co to 3 Co; C to 3 Co (×2); O to 1 Co (×2)", "Co(CO)2*": "Co to 3 Co; C to 1 Co; C to 3 Co", "(Cp)*": "C to 1 Co (×4); C to 2 Co"}, "at_the_top": {"bonds_to_the_slab_Å": {"Co1–Co(s)": [2.24, 2.3, 2.71, 2.75], "C6–Co(s)": [2.02], "C8–Co(s)": [2.07], "C12–Co(s)": [1.92, 1.94, 2.05], "O13–Co(s)": [2.03], "C14–Co(s)": [1.86, 2.06, 2.1], "O15–Co(s)": [2.04]}, "own_bonds_Å": {"Co1–C2": 2.01, "Co1–C4": 2.12, "C2–C4": 1.44, "C4–C6": 1.47, "C6–C8": 1.47, "C2–C10": 1.43, "C8–C10": 1.43, "Co1–C12": 1.94, "C12–O13": 1.25, "Co1–C14": 1.9, "C14–O15": 1.24}, "bader_charge_e": -1.32, "bader_charges_e": {"Co1": 0.47, "C2": -0.15, "C4": -0.13, "C6": -0.18, "C8": -0.16, "C10": -0.04, "C12": 0.32, "O13": -1.06, "C14": 0.34, "O15": -1.07}, "work_function_eV": {"clean": 5.22, "with_it": 4.69}, "d_band_centre_of_the_bonded_atoms_when_clean_eV": -1.39, "moment_of_the_cell_μB": {"clean": 165.6, "with_it": 163.29}, "largest_move_of_a_slab_atom_Å": 0.14, "wavenumbers_cm-1": "71i 55 97 123 144 149 154 185 204 249 255 271 296 342 350 368 398 414 459 476 568 623 688 726 772 790 819 848 924 941 1010 1029 1036 1184 1241 1287 1339 1360 1422 1447 2814 2985 3068 3105 3121"}}, "notes": ["Whatever has over nine atoms other than H is in a wider cell than the rest. Each energy is taken against its own cell's clean slab."], "doubts": ["Some of these results are doubtful; see the notes after them."], "notes_on_the_results": {"doubts": ["CoCp(CO)2* changes the cell's moment by -2.1 μB in rev-vdW-DF2, but by +0.0 in r²SCAN+rVV10, so their magnetic states may differ.", "The top changes the cell's moment by -2.3 μB in rev-vdW-DF2, but by +0.9 in r²SCAN+rVV10, so their magnetic states may differ."]}, "run_times": ["a search for a fragment's poses with the learned potential PET-MAD (115 atoms): 2,870 s on 16 vCPUs (Intel Xeon).", "a search for a step's saddles with the learned potential PET-MAD (115 atoms): 6,308 s on 16 vCPUs (AMD EPYC).", "rev-vdW-DF2 search for a saddle and its ends in our DFT code, with the learned potential PET-MAD choosing the steps (115 atoms): 7,711 s on 16 vCPUs (Intel Xeon).", "rev-vdW-DF2 relaxation of a slab in our DFT code (100 atoms): 225 s on 16 vCPUs (AMD EPYC).", "rev-vdW-DF2 single point on a slab in our DFT code, with a search for lower electronic states, 3 runs (100 to 115 atoms): 259 to 374 s each on 16 vCPUs (AMD EPYC).", "r²SCAN+rVV10 single point on a slab in our DFT code, with a search for lower electronic states, 2 runs (100 to 115 atoms): 455 to 894 s each on 16 vCPUs (AMD EPYC).", "optB88-vdW single point on a slab in our DFT code, with a search for lower electronic states, 2 runs (100 to 115 atoms): 285 to 421 s each on 16 vCPUs (AMD EPYC).", "RPBE single point on a slab in our DFT code, with a search for lower electronic states, 2 runs (100 to 115 atoms): 281 to 475 s each on 16 vCPUs (AMD EPYC).", "searches for saddles and their ends with a learned potential, and not DFT (115 atoms): 28 s on one shared H100.", "rev-vdW-DF2 relaxation of a held top in our DFT code, with the learned potential PET-MAD choosing the steps (115 atoms): 353 s on 16 vCPUs (AMD EPYC).", "rev-vdW-DF2 force constants of an adsorbate by finite differences in our DFT code, 3 runs (115 atoms): 2,044 to 3,831 s each on 16 vCPUs (AMD EPYC, Intel Xeon)."]}